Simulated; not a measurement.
{"title": "Dissociative adsorption, on bare Nb(110): Ti(NMe₂)₄ dissociates at its bond to NMe₂", "sort": "dissociative adsorption", "process": "Steps of this sort occur in chemical vapour and atomic layer deposition. These molecules and this surface are one of many combinations that were calculated for comparison, and need not be a working process.", "equation": "Ti(NMe₂)₄ → Ti(NMe₂)₃* + NMe₂*", "notation": "A star marks what is bound to the surface. NMe₂ is dimethylamido.", "surface": "bare Nb(110)", "molecules": ["Ti(NMe₂)₄, tetrakis(dimethylamido)titanium (TDMAT)"], "series": [{"series": "on several surfaces: Ti(NMe₂)₄ dissociates at its bond to NMe₂", "what_changes": "the surface", "here": "bare Nb(110)"}, {"series": "on bare Nb(110): TiL₄ dissociates at its bond to L", "what_changes": "the ligand L", "here": "NMe₂"}], "method": {"slab": "The slab was cut from the bulk crystal, with 4 atomic layers. The lowest 2 are held at the bulk's places. The cell has r²SCAN+rVV10's own lattice constants. For this record DFT relaxed all but the 32 held atoms of the slab's 64 (Nb₆₄), in a periodic cell of 11.41 by 11.41 Å at 109° (1.23 nm²) that is 25 Å high.", "dft": "Plane-wave PAW DFT in our DFT code, with a cutoff of 510 eV (around which the plane waves fade out), a 3×3 mesh of k-points centred on Γ, Gaussian smearing of 0.2 eV and a dipole correction. Each gas is one molecule in a box, at the same cutoff. Structures were converged on r²SCAN+rVV10's own forces, to 0.03 eV/Å unless a doubt says otherwise, by our optimiser, in which a learned potential only chooses the next point. Each energy is then a single point with a search for lower electronic states, magnetic ones included. The values in rev-vdW-DF2 and RPBE are such single points on r²SCAN+rVV10's structures, and not those methods' own minima or saddles. RPBE has no dispersion term, so can put a state that dispersion binds, as it does a large adsorbed molecule, far too high.", "search": "Paths were searched with the potential PET-MAD (PET-MAD-S 1.6, learned from r²SCAN without spin), with D3(BJ) added. From 8 choices of reacting atoms it relaxed 224 poses with the bonds half made, tried to climb from 32 of them to saddles, and drove the bonds from 20 other starts, and found 19 paths, repeats included. The choices were of these sorts: over one Nb atom; with the molecule's Ti brought to a Nb atom bonded to ten Nb, and its N to a Nb atom bonded to ten Nb; with only the ligand brought to a Nb atom bonded to ten Nb. A second learned potential made 192 further searches for saddles and relaxed 200 poses of the adsorbed gas. The path that is given began as the second potential's proposal. 8 of the lowest paths were then tried in DFT. The record gives one that runs downhill from the gas if there is one, and otherwise the lowest, preferring those without side reactions. Each saddle has a negative curvature in DFT, and was followed down on both sides. A lower path, or another reaction altogether, may exist. Any barrier between the gas and the path's start wasn't searched for in DFT.", "zero_point_terms": "They are harmonic, from the vibrations of 14 atoms at and around the reacting bonds, with all the others held. Each is for r²SCAN+rVV10's own states, and needn't suit a method whose value is between others. None is given for a value whose free molecule isn't wholly among those atoms.", "warnings": "The optimiser's points go through the program's interface for dynamics, which can warn of a trajectory's energy whenever the search jumps to an unrelated structure. A real change of electronic state at a given structure shows against its single point, and is then listed as a doubt."}, "known_errors": ["This sort of step missed our check against measurements. Against 10 barriers from the gas to the dissociation of H₂, CH₄ and NH₃ on elemental metals, derived from experiments, r²SCAN+rVV10 was off by 0.34 eV on average (55% of their mean size), and too low in 9. Of 24 differences over 0.3 eV between those cases, r²SCAN+rVV10 had the right sign in 24, and was off by 0.26 eV (35%) on average. Most of the references are for a rigid face, where ours relaxes. That of H₂ on Ru is on the way in from the gas, where ours is a later saddle. No precursor was checked.", "In 97 random steps of this kind, searched with one potential, a second search with twice the tries found a path more than 0.1 eV lower, or one with no barrier, in 16, where barriers averaged 0.9 eV. Three slower ones hadn't ended, and neither search can find a mechanism that wasn't among its routes.", "On our structures, mostly of non-metals, VASP's single points repeated 133 of r²SCAN+rVV10's barriers to 0.008 eV on average (1% of their mean size), and 159 reaction energies to 0.012 eV (1%). A finer k-mesh moved such values by under 0.01 eV on average (under 1%), and by 0.17 eV at most.", "Energies are electronic ones, extrapolated to no smearing, with no zero-point, thermal or entropy terms and no spin–orbit coupling. They hold for this slab and coverage, and the slab's size wasn't varied for this case."], "doubts": ["Some of these results are doubtful; see the notes after them."], "reacting_bonds": {"site_and_mechanism": "over one Nb atom", "bonds_to_break": ["Ti65–N76"], "pairs_that_the_search_drew_together": ["Ti65–Nb52", "N76–Nb52"]}, "outcome": "One saddle was found on the path.", "values": [{"quantity": "barrier", "definition": "The energy of the saddle less that of the path's start.", "eV": {"r²SCAN+rVV10": 0.44, "rev-vdW-DF2": 0.46, "RPBE": 0.48}, "agreement": "The slab's 2 methods with dispersion span 0.02 eV, or 5% of r²SCAN+rVV10's value.", "zero_point_term_to_add_eV": {"r²SCAN+rVV10": 0.0}}, {"quantity": "saddle's energy from the gas", "definition": "The energy of the saddle less that of the reactants apart. It's negative where the saddle lies below the gas's level.", "eV": {"r²SCAN+rVV10": -2.6, "rev-vdW-DF2": -2.09, "RPBE": 0.76}, "agreement": "The slab's 2 methods with dispersion agree on the sign, and span 0.51 eV, or 20% of r²SCAN+rVV10's value. RPBE, without dispersion, has the opposite sign to r²SCAN+rVV10."}, {"quantity": "reverse barrier", "definition": "The energy of the saddle less that of the path's end.", "eV": {"r²SCAN+rVV10": 0.07, "rev-vdW-DF2": 0.06, "RPBE": 0.1}, "agreement": "The slab's 2 methods with dispersion span 0.01 eV.", "zero_point_term_to_add_eV": {"r²SCAN+rVV10": -0.01}}, {"quantity": "largest rise", "definition": "Each method's own largest rise from one state to a later one, between the reactants and the products, among the states that it calculated. In r²SCAN+rVV10 it's from the path's start to the saddle.", "eV": {"r²SCAN+rVV10": 0.44, "rev-vdW-DF2": 0.46, "RPBE": 0.76}, "agreement": "The slab's 2 methods with dispersion span 0.02 eV, or 5% of r²SCAN+rVV10's value.", "zero_point_term_to_add_eV": {"r²SCAN+rVV10": 0.0}}, {"quantity": "adsorption energy", "definition": "The energy of the path's start less that of the reactants apart. It's negative where the gas binds, before it reacts. Only places near the reacting sites were searched.", "eV": {"r²SCAN+rVV10": -3.04, "rev-vdW-DF2": -2.56, "RPBE": 0.27}, "agreement": "The slab's 2 methods with dispersion agree on the sign, and span 0.48 eV, or 16% of r²SCAN+rVV10's value. RPBE, without dispersion, has the opposite sign to r²SCAN+rVV10."}, {"quantity": "reaction energy", "definition": "The energy of the path's end less that of the reactants apart. It's negative where the step releases energy. The product is the minimum in which this path ends, and may not be the lowest.", "eV": {"r²SCAN+rVV10": -2.67, "rev-vdW-DF2": -2.15, "RPBE": 0.66}, "agreement": "The slab's 2 methods with dispersion agree on the sign, and span 0.52 eV, or 19% of r²SCAN+rVV10's value. RPBE, without dispersion, has the opposite sign to r²SCAN+rVV10."}, {"quantity": "reaction energy to the lowest product found", "definition": "The same equation's energy, to the lowest product of a separate search over sites and conformers, which a learned potential proposed and DFT relaxed. No path to that product was calculated. This case's series take this value. Its route or site, before it relaxed: with the molecule's Ti brought to a Nb atom bonded to ten Nb, and its N to a Nb atom bonded to ten Nb. In it Ti65 is bonded to N85, N67, N94, C84, Nb52, Nb56 and Nb51; N76 is bonded to C75, C77, Nb59 and Nb63.", "eV": {"r²SCAN+rVV10": -3.37, "rev-vdW-DF2": -2.91, "RPBE": -0.21}, "agreement": "The slab's 2 methods with dispersion agree on the sign, and span 0.46 eV, or 14% of r²SCAN+rVV10's value. RPBE, without dispersion, has the same sign as r²SCAN+rVV10."}], "rate_constants": {"about": "log₁₀ of rates in s⁻¹ over one saddle at one site, by harmonic transition-state theory. Each takes its method's energies, and r²SCAN+rVV10's quantum vibrations of the atoms that the zero-point terms cover, with those under 50 cm⁻¹ raised to that. The spread is that of the methods with dispersion. It isn't the whole error, since tunnelling, other paths, anharmonic motion and the other atoms' entropy are left out. None is given where a barrier is too low for the theory, or from a molecule that the method binds by under 3kT. They haven't been checked against measurements, and aren't rates of growth or etching.", "tables": [{"of": "From the path's start over the saddle. The molecule can desorb instead, so this doesn't rank gases by how readily they react.", "rates": [{"celsius": 100, "log10_per_second": {"r²SCAN+rVV10": 6.5, "rev-vdW-DF2": 6.2, "RPBE": null}, "spread_in_decades": 0.3}, {"celsius": 200, "log10_per_second": {"r²SCAN+rVV10": 7.8, "rev-vdW-DF2": 7.6, "RPBE": null}, "spread_in_decades": 0.2}, {"celsius": 300, "log10_per_second": {"r²SCAN+rVV10": 8.6, "rev-vdW-DF2": 8.4, "RPBE": null}, "spread_in_decades": 0.2}, {"celsius": 400, "log10_per_second": {"r²SCAN+rVV10": 9.2, "rev-vdW-DF2": 9.0, "RPBE": null}, "spread_in_decades": 0.2}]}, {"of": "Backwards from the path's end over the saddle.", "rates": [{"celsius": 100, "log10_per_second": {"r²SCAN+rVV10": 11.7, "rev-vdW-DF2": 11.9, "RPBE": 11.3}, "spread_in_decades": 0.2}, {"celsius": 200, "log10_per_second": {"r²SCAN+rVV10": 11.9, "rev-vdW-DF2": 12.0, "RPBE": 11.6}, "spread_in_decades": 0.1}, {"celsius": 300, "log10_per_second": {"r²SCAN+rVV10": 12.0, "rev-vdW-DF2": 12.1, "RPBE": 11.7}, "spread_in_decades": 0.1}, {"celsius": 400, "log10_per_second": {"r²SCAN+rVV10": 12.1, "rev-vdW-DF2": 12.2, "RPBE": 11.8}, "spread_in_decades": 0.1}]}]}, "notes": ["rev-vdW-DF2's values are less sure, since the program warned of the path's start, the saddle and the path's end (density in vacuum).", "RPBE's values are less sure, since the program warned of the path's start, the saddle and the path's end (density in vacuum)."], "states": {"about": "All of these are r²SCAN+rVV10's, unless a key names another method. An atom's number is its place in the cell, and a bonded neighbour is any atom within about 1.3 times the sum of the covalent radii, which at a saddle can be a mere contact. Energies count from the surface before the step, with any arriving gas far away. An imaginary wavenumber is from DFT's curvature along a direction that the optimiser's model gave, so its size is a lower limit. Where a molecule has no bound empty level, its LUMO is a state of its box. A d band's centre is taken from 10 eV below the Fermi level to 5 eV above. The dipole is the whole cell's, and is positive where its positive end is on top.", "in_order": [{"state": "the surface before the step", "is": "a minimum", "bonded_neighbours_Å": {"Nb52": "10 Nb at 2.78 to 3.29"}, "bader_charges_e": {"Nb52": -0.11}, "work_function_eV": 4.67, "d_band_centres_from_the_fermi_level_eV": {"Nb52": 0.74}, "dipole_e_Å": 0.04}, {"state": "the arriving gas", "is": "a molecule of TiC₈H₂₄N₄", "lengths_Å": {"Ti65–N76": 1.91}, "bonded_neighbours_Å": {"Ti65": "N76 1.91, N94 1.91, N85 1.91, N67 1.91", "N76": "C75 1.44, C77 1.45, Ti65 1.91"}, "bader_charges_e": {"Ti65": 2.07, "N76": -1.22}, "homo_lumo_gap_eV": {"r²SCAN+rVV10": 3.47}}, {"state": "the path's start", "is": "a minimum", "energy_eV": -3.04, "lengths_Å": {"Ti65–N76": 2.09, "Ti65–Nb52": 2.92, "N76–Nb52": 2.28}, "bonded_neighbours_Å": {"Nb52": "N76 2.28, 10 Nb at 2.80 to 3.33, Ti65 2.92", "Ti65": "N94 1.96, N67 2.08, N85 2.08, N76 2.09, Nb52 2.92, Nb56 3.07, Nb51 3.07", "N76": "C75 1.46, C77 1.46, Ti65 2.09, Nb52 2.28"}, "bader_charges_e": {"Nb52": 0.19, "Ti65": 1.81, "N76": -1.24, "sum over the atoms from the gas": -0.84}, "work_function_eV": 3.13, "dipole_e_Å": 1.07, "other_bonds_since_the_reactants": "Nb51–Ti65, Nb51–N85, Nb56–Ti65 and Nb56–N67 formed"}, {"state": "the saddle", "is": "a saddle", "energy_eV": -2.6, "lengths_Å": {"Ti65–N76": 2.84, "Ti65–Nb52": 2.8, "N76–Nb52": 2.29}, "imaginary_wavenumber_per_cm": 71, "bonded_neighbours_Å": {"Nb52": "N76 2.29, 10 Nb at 2.74 to 3.40, Ti65 2.80", "Ti65": "N94 1.96, N85 2.07, N67 2.08, C93 2.66, Nb52 2.80, Nb56 2.99, Nb51 3.03", "N76": "C75 1.46, C77 1.47, Nb52 2.29, Nb49 2.35"}, "bader_charges_e": {"Nb52": 0.12, "Ti65": 1.64, "N76": -1.25, "sum over the atoms from the gas": -1.03}, "work_function_eV": 3.01, "dipole_e_Å": 1.15, "other_bonds_since_the_reactants": "Nb49–C75, Nb49–N76, Nb49–H80, Nb51–Ti65, Nb51–N85, Nb56–Ti65, Nb56–N67 and Nb64–H81 formed"}, {"state": "the path's end", "is": "a minimum", "energy_eV": -2.67, "lengths_Å": {"Ti65–N76": 3.46, "Ti65–Nb52": 2.9, "N76–Nb52": 2.3}, "bonded_neighbours_Å": {"Nb52": "N76 2.30, 10 Nb at 2.76 to 3.49, Ti65 2.90", "Ti65": "N94 1.95, N85 2.06, N67 2.06, C93 2.60, Nb52 2.90, Nb56 2.96, Nb51 2.96", "N76": "C75 1.46, C77 1.47, Nb49 2.24, Nb52 2.30"}, "bader_charges_e": {"Nb52": 0.16, "Ti65": 1.56, "N76": -1.26, "sum over the atoms from the gas": -1.12}, "work_function_eV": 2.98, "dipole_e_Å": 1.17, "other_bonds_since_the_reactants": "Nb49–C75, Nb49–N76, Nb49–H80, Nb51–Ti65, Nb51–N85, Nb56–Ti65, Nb56–N67 and Nb64–H81 formed"}]}, "structures": {"about": "Positions in Å of the reacting groups and the atoms that hold them, with the vacuum along +z. The slab is periodic in its plane, so two bonded atoms may be printed a cell apart. The minima and saddles are r²SCAN+rVV10's.", "the path's start": "Nb49 3.74 5.50 12.96; Nb51 5.74 0.03 13.17; Nb52 4.80 2.66 13.03; Nb56 7.59 2.64 13.17; Nb64 1.77 2.71 12.96; Ti65 5.91 1.88 15.62; C66 8.91 2.14 16.01; N67 7.75 2.82 15.42; C68 7.74 4.18 15.98; H69 9.85 2.58 15.64; H70 8.92 2.25 17.11; H71 8.93 1.08 15.76; H72 7.56 4.15 17.07; H73 6.98 4.80 15.52; H74 8.71 4.67 15.80; C75 4.31 4.48 15.56; N76 4.24 3.06 15.20; C77 2.92 2.53 15.57; H78 3.32 4.96 15.46; H79 4.68 4.68 16.57; H80 5.03 5.01 14.89; H81 2.65 1.67 14.92; H82 2.14 3.31 15.46; H83 2.86 2.14 16.59; C84 6.65 -1.05 16.01; N85 5.63 -0.17 15.42; C86 4.34 -0.61 15.99; H87 7.66 -0.73 15.75; H88 6.54 -2.08 15.63; H89 6.55 -1.10 17.10; H90 3.50 -0.09 15.53; H91 4.19 -1.69 15.80; H92 4.31 -0.43 17.07; C93 6.59 1.39 18.33; N94 5.60 2.10 17.54; C95 4.68 2.76 18.44; H96 7.31 0.87 17.70; H97 7.16 2.07 18.98; H98 6.12 0.63 18.98; H99 4.18 2.04 19.11; H100 5.21 3.48 19.10; H101 3.91 3.31 17.91", "the saddle": "Nb49 3.75 5.36 13.08; Nb51 5.73 0.04 13.17; Nb52 4.91 2.65 13.05; Nb56 7.66 2.62 13.15; Nb64 1.79 2.74 12.87; Ti65 5.99 1.93 15.53; C66 8.96 1.85 16.01; N67 7.91 2.69 15.41; C68 8.06 4.03 16.00; H69 9.96 2.19 15.68; H70 8.94 1.92 17.11; H71 8.87 0.81 15.71; H72 7.85 4.00 17.08; H73 7.37 4.74 15.53; H74 9.07 4.41 15.84; C75 4.48 4.94 15.49; N76 3.95 3.78 14.80; C77 2.80 3.22 15.53; H78 3.72 5.45 16.10; H79 5.36 4.73 16.12; H80 4.91 5.74 14.79; H81 2.31 2.40 14.97; H82 2.06 3.99 15.77; H83 3.11 2.72 16.45; C84 6.42 -1.10 16.03; N85 5.54 -0.09 15.42; C86 4.19 -0.33 15.97; H87 7.46 -0.93 15.76; H88 6.14 -2.11 15.68; H89 6.32 -1.11 17.13; H90 3.47 0.37 15.53; H91 3.86 -1.35 15.75; H92 4.18 -0.19 17.06; C93 6.35 1.58 18.14; N94 5.49 2.44 17.36; C95 4.76 3.29 18.27; H96 6.98 0.94 17.51; H97 7.04 2.16 18.78; H98 5.78 0.91 18.80; H99 4.17 2.69 18.98; H100 5.44 3.91 18.87; H101 4.07 3.96 17.76", "the path's end": "Nb49 3.70 5.39 13.03; Nb51 5.75 -0.02 13.15; Nb52 4.92 2.60 13.14; Nb56 7.68 2.60 13.17; Nb64 1.83 2.74 12.89; Ti65 6.22 1.65 15.56; C66 9.16 1.73 15.96; N67 8.07 2.55 15.41; C68 8.15 3.87 16.07; H69 10.14 2.11 15.62; H70 9.16 1.75 17.06; H71 9.09 0.69 15.62; H72 8.01 3.77 17.15; H73 7.40 4.55 15.67; H74 9.14 4.32 15.88; C75 4.41 4.86 15.43; N76 3.71 3.84 14.65; C77 2.71 3.21 15.52; H78 3.74 5.39 16.12; H79 5.27 4.45 15.97; H80 4.89 5.66 14.78; H81 2.05 2.47 15.01; H82 2.05 3.95 15.99; H83 3.19 2.60 16.29; C84 6.58 -1.37 15.96; N85 5.70 -0.34 15.41; C86 4.37 -0.56 16.00; H87 7.62 -1.19 15.68; H88 6.30 -2.37 15.57; H89 6.50 -1.43 17.05; H90 3.65 0.17 15.63; H91 3.99 -1.56 15.74; H92 4.40 -0.47 17.10; C93 6.51 1.35 18.12; N94 5.64 2.20 17.33; C95 4.88 3.04 18.23; H96 7.14 0.70 17.49; H97 7.19 1.93 18.76; H98 5.94 0.67 18.78; H99 4.27 2.44 18.92; H100 5.55 3.66 18.85; H101 4.21 3.71 17.70"}, "notes_on_the_results": {"doubts": ["The program warned of the electronic state or energy of the path's start (density in vacuum).", "The program warned of the electronic state or energy of the saddle (density in vacuum)."]}, "run_times": ["search for the step's paths with the learned potential PET-MAD and D3(BJ) (101 atoms): 4,028 s on 16 vCPUs (AMD EPYC).", "first guesses at the step's saddles with the learned potential PET-MAD and D3(BJ) (101 atoms): 428 s on 16 vCPUs (Intel Xeon).", "searches for saddles and their ends with a learned potential, and not DFT, 3 runs (101 atoms): 21 to 167 s each on one shared H100.", "turning groups about their bonds, with no energies: 2 s on 4 vCPUs (Intel Xeon).", "relaxations with a learned potential, and not DFT, 2 runs (101 atoms): 27 to 66 s each on one shared H100.", "checks of the proposed structures with the learned potential PET-MAD and D3(BJ), 2 runs (101 atoms): 21 to 165 s each on 8 vCPUs (AMD EPYC).", "r²SCAN+rVV10 relaxation in our DFT code, with the learned potential PET-MAD choosing the steps, 9 runs (64 to 101 atoms): 231 to 769 s each on 16 vCPUs (AMD EPYC, Intel Xeon).", "r²SCAN+rVV10 single point in our DFT code, with a search for lower electronic states, 12 runs (64 to 101 atoms): 818 to 4,374 s each on 16 vCPUs (AMD EPYC, AMD EPYC 9755, Intel Xeon, Intel Xeon 6975P-C).", "r²SCAN+rVV10 relaxation of a molecule in our DFT code, with the learned potential PET-MAD choosing the steps (37 atoms): 38 s on 16 vCPUs (AMD EPYC).", "r²SCAN+rVV10 single point of a molecule in our DFT code, with a search for lower electronic states (37 atoms): 40 s on 16 vCPUs (AMD EPYC).", "r²SCAN+rVV10 search for saddles and their ends in our DFT code, with the learned potential PET-MAD choosing the steps (101 atoms): 4,016 s on 16 vCPUs (AMD EPYC).", "search for the lowest product with the learned potential PET-MAD and D3(BJ) (101 atoms): 686 s on 16 vCPUs (AMD EPYC).", "rev-vdW-DF2 single point in our DFT code, with a search for lower electronic states, 2 runs (64 to 101 atoms): 503 to 586 s each on 16 vCPUs (Intel Xeon, Intel Xeon 6975P-C).", "RPBE single point in our DFT code, with a search for lower electronic states, 2 runs (64 to 101 atoms): 292 to 1,207 s each on 16 vCPUs (AMD EPYC, Intel Xeon Platinum 8259CL).", "rev-vdW-DF2 single point of a molecule in our DFT code, with a search for lower electronic states (37 atoms): 34 s on 16 vCPUs (AMD EPYC).", "RPBE single point of a molecule in our DFT code, with a search for lower electronic states (37 atoms): 15 s on 16 vCPUs (AMD EPYC).", "rev-vdW-DF2 single points on 3 structures in our DFT code, with a search for lower electronic states (101 atoms): 1,332 s on 16 vCPUs (AMD EPYC).", "RPBE single points on 3 structures in our DFT code, with a search for lower electronic states (101 atoms): 1,935 s on 16 vCPUs (AMD EPYC 9755).", "r²SCAN+rVV10 force constants by finite differences in our DFT code, 5 runs (37 to 101 atoms): 237 to 5,157 s each on 16 vCPUs (AMD EPYC, AMD EPYC 9755, Intel Xeon)."]}